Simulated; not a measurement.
{"formula": "LuNpPO", "space_group": "Pmc2_1", "property": "band gap", "method": {"name": "HSE06, without phonons or spin–orbit coupling", "program": "dft", "known_error": "In our tests HSE06 left no gap in two magnets that are measured to have one of about 1 eV or more."}, "notes": ["The calculation keeps the crystal's symmetry, so it could miss a gap that needs orbitals or charges to order, or atoms to pair.", "The remaining notes are on the crystal's structure and ground state.", "A partly filled 5f shell has several states in r²SCAN, and a calculation can end in one that is up to 0.1 eV per atom above the lowest, with another gap and another ranking of the magnetic orders. In our tests, r²SCAN's volumes for metals with moments on uranium, plutonium or americium ran from 6% too small to 15% too large.", "The ground state's moments on neptunium are the spins alone, without the orbital moments that spin–orbit coupling brings. The real moments on neptunium, and their order, may be quite different, and in many such metals they vanish.", "DFT can miss strong correlation in the 5f bands of neptunium, so the real states at the Fermi level may be quite different.", "r²SCAN can give a metal moments that are too large, or that the real one lacks, and can choose the wrong order."], "structure": {"cell": {"a": 4.155, "b": 7.466, "c": 5.833}, "sites": [["Lu", "2a", 0, 0.1195, 0], ["Np", "2b", 0.5, 0.2934, 0.4423], ["P", "2b", 0.5, 0.3337, 0.9372], ["O", "2a", 0, 0.1573, 0.3694]], "relaxed_in": "r²SCAN", "starting_structure": "a calculated one from the Open Quantum Materials Database"}, "values": {"band_gap_eV": 0.0}, "ground_state": {"method": "r²SCAN", "program": "dft", "energy_above_hull_meV_per_atom": 318, "band_gap_eV": 0.0, "band_gap_with_spin_orbit_eV": 0.0, "magnetic_order": "antiferromagnetic"}, "notes_on_the_results": {"notes": ["The bands touch, cross or nearly do, so any gap is under 0.05 eV.", "The band edges aren't followed once the gap has closed, so how far the bands overlap or have crossed is unknown.", "The remaining notes are on the crystal's structure and ground state.", "Spin–orbit coupling takes the ground state's density of states at the Fermi level from 0.26 to 0.19 per eV per atom."]}, "run_times": {"this_property": ["HSE06 single point with band energies (16 atoms, 48 k-points, bands at 5 k-points, spin-polarised): 31 min on 16 vCPUs (Intel Xeon).", "HSE06 single point with band energies (16 atoms, 48 k-points, bands at 5 k-points, spin-polarised): 12 min on 32 vCPUs (Intel Xeon).", "PBEsol+U single point, 3 runs (16 atoms, 9 k-points, spin-polarised): 35 to 69 s each on 4 vCPUs (Intel Xeon), summing to 2.5 min.", "PBEsol+U search for the lowest filling of the orbitals (16 atoms, 9 k-points, spin-polarised, light settings): 88 s on 4 vCPUs (Intel Xeon).", "Together these used 15 vCPU-hours."]}}